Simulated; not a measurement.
{"formula": "La6AuIn2", "space_group": "P-62m", "property": "Bader charges", "method": {"name": "r²SCAN, with Bader's analysis of the density", "program": "our DFT code", "known_error": "In our tests on over 100 crystals, our DFT code's and VASP's mean charges of an element differed by 0.01 e in the median, and by about 0.3 e at most, in perchlorates, where our DFT code's match a calculation with all the electrons."}, "notes": ["Sites are numbered by element in the order of the structure's list, and are given only where an element's atoms differ by 0.05 e or more.", "A Bader charge is not an oxidation state: in a salt it's usually smaller, and in an alloy it also counts how the atoms share the space.", "Our own script averages the atoms' charges, and gives any maximum of the density on a bond between two like atoms of a non-metal or metalloid to those atoms.", "Electrons between the atoms, as in an electride, count as an atom's unless the density has a maximum there.", "The values leave out spin–orbit coupling.", "The remaining notes are on the crystal's structure and ground state.", "r²SCAN can give a metal moments that are too large, or that the real one lacks, and can choose the wrong order."], "caution": "The crystal's structure or ground state is in some doubt; see the notes after the results.", "structure": {"cell": {"a": 9.252, "c": 3.976}, "sites": [["La", "3f", 0.4016, 0, 0], ["La", "3g", 0.7453, 0, 0.5], ["Au", "1a", 0, 0, 0], ["In", "2d", "1/3", "2/3", 0.5]], "relaxed_in": "r²SCAN", "starting_structure": "a calculated one from the Alexandria database"}, "values": {"mean_charges_e": {"La": 0.86, "Au": -1.97, "In": -1.59}, "charges_of_unlike_sites_e": {"La1": 0.85, "La2": 0.87}, "mean_basin_volumes_Å3": {"La": 30.1, "Au": 34.3, "In": 40.0}}, "ground_state": {"method": "r²SCAN", "program": "our DFT code", "energy_above_hull_meV_per_atom": 31, "magnetic_order": "ferrimagnetic", "kind_of_order_is_decided_in_this_method": false}, "notes_on_the_results": {"notes": ["The remaining notes are on the crystal's structure and ground state.", "The magnetic order is undecided, since the lowest states are too close to rank with confidence.", "In its magnetic order, a distortion shifts atoms by up to 0.04 Å, which is averaged out in the structure that is given."]}, "run_times": {"this_property": ["Our DFT code, r²SCAN single point with Bader charges (9 atoms, 432 k-points, spin-polarised): 2.2 min on 16 vCPUs (AMD EPYC)."]}}